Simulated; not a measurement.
{"formula": "TiNbPd", "space_group": "P4/nmm", "property": "relaxed structure and formation energy", "method": {"name": "r²SCAN", "program": "dft", "known_error": "On alloys and other crystals with few anions or none in our tests, it missed measured formation enthalpies by 0.05 eV per atom and volumes by 1.5% on average. Its competing phases and elements may have used any of our builds. Put on one zero, their energies agreed within 0.13 meV per atom in nine of ten, but about one magnetic run in fifty ended in another state."}, "notes": ["A learned potential took the relaxation's first steps, and DFT finished it. No distortion of lower symmetry was looked for, except any that an order of spins or orbitals brings, so the crystal may be unstable against one.", "The hull is built from a list of measured and predicted phases of these elements, in the same method. Most of those were relaxed by a learned potential and then loosely by DFT, which in a few left the potential's cell as it was.", "In our tests the cohesive energies of 22 transition metals missed by 0.4 eV per atom on average, and a compound carries its elements' errors in proportion.", "The states at the Fermi level are averaged over about 0.1 eV.", "The formation energy is relative to ω-Ti (lower in r²SCAN than its usual form), bcc Nb and fcc Pd (ferromagnetic in r²SCAN, unlike the real metal; the moments lower that metal by about 10 meV per Pd atom).", "Our list of phases has no other structure of this formula, so none was compared."], "values": {"formation_energy_eV_per_atom": -0.356, "energy_above_hull_meV_per_atom": 16, "cohesive_energy_eV_per_atom": 5.43, "band_gap_eV": 0.0, "states_at_fermi_level_per_eV_per_atom": 0.89, "unenhanced_sommerfeld_coefficient_mJ_per_K2_per_mol_of_atoms": 2.1, "density_g_per_cm3": 8.33, "volume_Å3_per_atom": 16.42, "magnetic_order": "none", "dimensions_of_bonding": 3, "is_polar": false, "nearest_neighbours_Å": {"Ti–Pd": 2.66, "Nb–Nb": 2.75}, "neighbours": {"Ti": "5 Pd (4 at 2.66 and 1 at 2.93 Å), 5 Nb (4 at 2.89 and 1 at 3.17 Å) and 4 Ti at 3.29 Å", "Nb": "8 Nb (4 at 2.75 and 4 at 3.29 Å), 5 Ti (4 at 2.89 and 1 at 3.17 Å) and 1 Pd at 3.01 Å", "Pd": "5 Ti (4 at 2.66 and 1 at 2.93 Å), 4 Pd at 2.84 Å and 1 Nb at 3.01 Å"}, "lowest_mixture_of_other_formulas": [{"formula": "Ti2Pd3", "space_group": "Cmcm", "share_of_atoms": 0.361, "formation_energy_eV_per_atom": -0.616, "structure_is_from": "the Materials Project"}, {"formula": "Nb15Pd", "space_group": "Pm-3m", "share_of_atoms": 0.356, "formation_energy_eV_per_atom": -0.062, "structure_is_from": "our own calculations"}, {"formula": "Ti2Pd", "space_group": "I4/mmm", "share_of_atoms": 0.283, "formation_energy_eV_per_atom": -0.453, "structure_is_from": "the Materials Project"}], "energy_above_that_mixture_meV_per_atom": 16}, "structure": {"origin_choice": 2, "cell": {"a": 3.289, "c": 9.105}, "sites": [["Ti", "2c", 0.25, 0.25, 0.2317], ["Nb", "2c", 0.25, 0.25, 0.5801], ["Pd", "2c", 0.25, 0.25, 0.9104]], "relaxed_in": "r²SCAN", "before_relaxation": {"source": "a calculated one from the Alexandria database", "space_group": "P4/nmm", "origin_choice": 2, "cell": {"a": 3.315, "c": 9.114}, "sites": [["Ti", "2c", 0.25, 0.25, 0.2323], ["Nb", "2c", 0.25, 0.25, 0.5804], ["Pd", "2c", 0.25, 0.25, 0.9096]]}}, "notes_on_the_results": {"notes": ["No lower state came from starting with parallel or opposed spins."]}, "run_times": {"relaxation_and_ground_state": ["The learned potential PET-MAD, first guess at the structure, which DFT may not use (6 atoms): 14 s on 4 vCPUs (AMD EPYC).", "r²SCAN single point, 17 runs: from 7 s (6 atoms, 324 k-points, light settings) to 33 s (12 atoms, 192 k-points, spin-polarised, light settings) on 4 vCPUs (AMD EPYC), summing to 3.6 min.", "r²SCAN single point (12 atoms, 192 k-points, spin-polarised, light settings): 16 s on 16 vCPUs (AMD EPYC).", "r²SCAN relaxation (6 atoms, 384 k-points, 6 steps): 14 s on 4 vCPUs (AMD EPYC).", "r²SCAN single point with band energies (6 atoms, 432 k-points, bands at 205 k-points): 17 s on 4 vCPUs (AMD EPYC).", "Together these used 22 vCPU-minutes."]}}